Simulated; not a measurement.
{"material": "amorphous La₉₀Al₁₀ oxide", "nominal_atomic_percent": {"Al": 4.0, "La": 36.0, "O": 60.0}, "how_its_cells_were_made": "The learned potential PET-MAD-S 1.6 cooled 6 melts of about 100 atoms (starting temperature 3700 to 4100 K) at 82 to 270 K/ps, with its pressure corrected to DFT's, to 45% of their starting temperature, and then to 300 K in a few ps. VASP, in r²SCAN+rVV10 without spin, then relaxed each glass's atoms and volume at 0 K. Springs kept the hot anions from pairing. So fast a quench leaves more disorder than a real glass has, and the composition may really crystallise or unmix.", "cell": "Number 5 of 6. One cell's values scatter about the glass's.", "atoms_in_the_cell": {"Al": 4, "La": 36, "O": 60}, "structure": {"method": "A learned potential's quench, last relaxed in r²SCAN+rVV10 by our DFT code.", "cubic_cell_side_angstrom": 12.035, "positions_angstrom": {"Al": [[6.48, 5.89, 6.06], [7.65, 4.24, 9.91], [4.68, 7.34, 7.85], [9.01, 9.97, 3.38]], "La": [[8.72, 7.68, 0.13], [11.0, 10.92, 8.61], [2.77, 9.57, 10.79], [2.09, 9.46, 7.08], [5.98, 8.72, 4.88], [12.03, 4.82, 3.11], [0.35, 5.6, 7.86], [7.99, 1.24, 9.45], [10.76, 8.3, 5.82], [3.24, 7.52, 1.87], [5.78, 5.03, 2.2], [8.71, 3.72, 0.72], [11.29, 2.38, 9.68], [2.46, 4.3, 11.43], [8.72, 5.69, 3.89], [9.23, 11.73, 0.57], [8.52, 7.8, 8.61], [5.45, 6.83, 10.79], [5.47, 1.58, 11.99], [9.87, 1.82, 3.56], [0.53, 1.61, 1.12], [6.62, 1.42, 3.36], [11.96, 8.28, 2.23], [5.7, 10.51, 9.53], [8.2, 11.5, 6.13], [3.64, 11.19, 3.22], [2.81, 5.93, 5.32], [1.05, 2.37, 6.43], [2.63, 0.88, 9.55], [0.42, 11.3, 4.17], [4.52, 0.2, 6.47], [11.91, 7.53, 10.61], [6.09, 9.99, 0.91], [4.49, 3.77, 8.08], [9.1, 3.31, 6.69], [3.15, 2.91, 3.25]], "O": [[8.52, 9.55, 1.69], [11.98, 10.2, 6.4], [8.13, 5.36, 6.22], [3.93, 2.73, 10.35], [9.24, 9.76, 7.48], [3.88, 7.91, 6.38], [9.48, 0.86, 7.84], [0.96, 7.34, 6.34], [1.17, 2.22, 10.99], [6.02, 11.0, 5.16], [4.93, 9.05, 2.81], [8.1, 1.53, 1.22], [1.67, 3.65, 1.5], [3.2, 1.85, 7.51], [10.85, 7.0, 0.56], [4.19, 5.78, 0.38], [5.08, 2.83, 1.87], [1.81, 9.73, 2.75], [10.19, 3.96, 4.63], [7.07, 3.4, 8.47], [5.01, 5.01, 6.22], [6.5, 6.45, 4.36], [4.43, 5.93, 8.9], [10.5, 7.01, 7.91], [3.6, 11.02, 8.34], [8.1, 1.73, 5.33], [7.72, 3.64, 2.96], [10.74, 9.73, 3.7], [0.81, 5.37, 10.15], [2.68, 11.09, 5.41], [1.51, 8.2, 0.14], [8.58, 11.67, 3.58], [3.86, 5.39, 3.31], [4.51, 1.36, 4.38], [2.25, 4.49, 7.18], [11.01, 0.15, 1.99], [6.95, 8.75, 10.78], [6.79, 3.51, 11.3], [1.49, 3.91, 4.59], [11.38, 3.49, 7.59], [6.36, 7.34, 7.2], [2.02, 0.83, 2.7], [10.18, 0.41, 10.6], [5.47, 11.95, 1.81], [4.44, 8.64, 0.05], [10.8, 3.17, 1.73], [4.08, 11.58, 11.1], [9.93, 8.71, 10.35], [1.39, 6.71, 3.01], [7.74, 5.99, 10.15], [8.3, 9.04, 4.7], [0.51, 0.8, 8.46], [11.64, 1.25, 4.92], [10.73, 6.83, 3.8], [6.58, 11.97, 7.97], [9.23, 3.44, 10.19], [7.84, 5.97, 1.4], [4.37, 8.48, 9.18], [0.91, 9.46, 9.33], [7.01, 11.83, 11.11]]}}, "density": {"method": "The volume that VASP's r²SCAN+rVV10 gave after the learned potential's quench.", "known_error": "It was 4% from the measured density (root mean square) in 45 oxide glasses and dense films.", "g_per_cm3": 5.78}, "thermal_conductivity": {"method": "Calculated by the harmonic theory of Allen and Feldman, in r²SCAN+rVV10 without spin, by our plane-wave PAW DFT code. That relaxed the cell's atoms again at its volume, to 0.003 eV/Å, and found its force constants by perturbation theory, at 500 eV and Γ. They were interpolated to 4×4×4 wavevectors, with the long-ranged forces of the Born charges. A mode's diffusivity sums its couplings to the others by the heat flux, and we gave that sum's delta function a Gaussian's standard deviation of 0.81 meV, which is four spacings of the lower half of the modes. The modes have Bose–Einstein statistics, and the structure is frozen at every temperature. Anharmonicity, the long free paths of sound waves, any electrons' heat and a film's interfaces are left out.", "known_error": "It usually reads low, and it failed its check on films. For about 55 bulk oxide glasses at room temperature, it gave a median 0.8 of the measured value, and 0.65 to 1.1 for eight in ten. About a quarter of those were measured as diffusivities, which we multiplied by our own heat capacities. For 19 oxide and nitride films the median was 0.8 too, but that range was 0.5 to 1.6, and it predicted the changes between one laboratory's films no better than assuming none. In–Zn and In–Ga–Zn oxides read 0.45 to 0.75, and no oxide of Hf or Zr could be checked. Other temperatures are nearly unchecked, and the cold values can be much lower still, as Si₃N₄'s was at 100 K.", "at_300_k_w_per_m_k": 0.671, "along_x_y_and_z_at_300_k_w_per_m_k": [0.707, 0.673, 0.634], "by_temperature_w_per_m_k": {"100 K": 0.405, "150 K": 0.523, "200 K": 0.596, "250 K": 0.642, "300 K": 0.671, "400 K": 0.706, "500 K": 0.724, "600 K": 0.734}}, "dielectric_response": {"method": "Perturbation theory in r²SCAN+rVV10 by our DFT code, on a shifted 2×2×2 mesh, with the ions' part from the harmonic modes at Γ. One soft mode can dominate that part in a cell.", "known_error": "These weren't themselves checked against measurements. In 356 oxide cells both constants were a median 2% above those of a method in VASP, whose static constant erred by about 25% against measured oxides. That one was 1.6 to 1.8 times too high for five of nine films with much La or Zr, and only 0.4 to 0.6 of the four highest measured constants, those of Nb₂O₅, SrTa₂O₆, LaLuO₃ and a bismuth borate.", "electronic_dielectric_constant": 4.04, "static_dielectric_constant": 21.7, "mean_born_charges_e": {"Al": 2.64, "La": 3.98, "O": -2.56}}, "notes_on_the_results": {"remarks": ["1 of the 6 melts showed Bragg peaks at first, and ended amorphous only when cooled again, faster."]}, "run_times": ["r²SCAN+rVV10 relaxation, perturbation theory with a field and Allen–Feldman sums in our DFT code (100 atoms): 758 s on 16 vCPUs (AMD EPYC)."]}